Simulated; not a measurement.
{"formula": "RuIrSb6", "space_group": "C2/m", "property": "plasma frequency and Fermi velocity", "method": {"name": "r²SCAN+rVV10", "program": "The DFT code and BoltzTraP2 26.3.1", "known_error": "In our tests on 28 metals, its plasma frequencies missed the measured ones by 13% in the median and were mostly too high, most of all in the magnets Fe and FeSn, at 1.7 and 2.6 times the measured."}, "notes": ["BoltzTraP2 interpolated the bands from 8222 irreducible k-points. The sums over the Fermi surface are at 300 K, without spin–orbit coupling. The plasma frequency is Drude's, unscreened. All electrons are taken to have one mean free path λ, which isn't calculated. Correlations that make electrons heavier are left out."], "structure": {"cell": {"a": 13.116, "b": 9.285, "c": 9.287, "beta": 134.86}, "sites": [["Ru", "4e", 0.25, 0.25, 0], ["Ir", "4f", 0.25, 0.25, 0.5], ["Sb", "4i", 0.1584, 0, 0.5046], ["Sb", "4i", 0.1605, 0, 0.8166], ["Sb", "8j", 0.0019, 0.3452, 0.6613], ["Sb", "8j", 0.1546, 0.1598, 0.1532]], "relaxed_in": "r²SCAN+rVV10", "starting_structure": "a calculated one from the Alexandria database"}, "values": {"plasma_frequency_eV": 1.88, "rms_fermi_velocity_1e5_m_per_s": 2.35, "resistivity_times_mean_free_path_1e-16_ohm_m2": 38.2, "lowest_plasma_frequency_eV": 1.76, "highest_plasma_frequency_eV": 1.96, "resistivity_times_mean_free_path_along_best_axis_1e-16_ohm_m2": 36.2, "resistivity_times_mean_free_path_along_worst_axis_1e-16_ohm_m2": 42.3}, "ground_state": {"method": "r²SCAN+rVV10", "program": "dft", "energy_above_hull_meV_per_atom": 43, "magnetic_order": "none"}, "notes_on_the_results": {"notes": ["The plasma frequency is 1.96 eV along b, 1.92 at 14° from a and 1.76 at 14° from the normal to the ab plane, with a root mean square of 1.88. On their own k-mesh, these sums have 0.62 states per eV and atom at the Fermi level.", "The resistivity times λ is 36.2 × 10⁻¹⁶ Ω m² at 19° from a, 36.5 along b and 42.3 at 19° from the normal to the ab plane, with a harmonic mean of 38.2."]}, "run_times": {"this_property": ["r²SCAN+rVV10 single point with band energies, 20 runs (16 atoms, 108 k-points): from 15 s (bands at 57 k-points) to 2.0 min (bands at 1,028 k-points) on 16 vCPUs, summing to 25 min.", "BoltzTraP2, band interpolation and Boltzmann transport, 5 runs (16 atoms, 6 bands): from 2 s (57 irreducible k-points) to 37 s (2,858 irreducible k-points) on 4 vCPUs (Intel Xeon), summing to 49 s.", "BoltzTraP2, band interpolation and Boltzmann transport (16 atoms, 6 bands, 8,222 irreducible k-points): 4.1 min on 32 vCPUs (AMD EPYC).", "Together these used 8.8 vCPU-hours."]}}